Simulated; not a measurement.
{"formula": "C16H6F4N4", "space_group": "P2_1/c", "property": "Bader charges", "method": {"name": "r²SCAN+rVV10, with Bader's analysis of the density", "program": "our DFT code", "known_error": "In our tests on over 100 crystals, our DFT code's and VASP's mean charges of an element differed by 0.01 e in the median, and by about 0.3 e at most, in perchlorates, where our DFT code's match a calculation with all the electrons."}, "notes": ["Sites are numbered by element in the order of the structure's list, and are given only where an element's atoms differ by 0.05 e or more.", "A Bader charge is not an oxidation state: in a salt it's usually smaller, and in an alloy it also counts how the atoms share the space.", "Our own script averages the atoms' charges, and gives any maximum of the density on a bond between two like atoms of a non-metal or metalloid to those atoms.", "The remaining notes are on the crystal's structure and ground state.", "In a crystal of molecules, the gap in r²SCAN+rVV10 was typically 35 to 45% narrower than by G₀W₀ in our tests."], "structure": {"cell": {"a": 13.109, "b": 6.177, "c": 7.744, "beta": 91.19}, "sites": [["C", "4e", 0.0271, 0.0105, 0.329], ["C", "4e", 0.0769, 0.508, 0.1329], ["C", "4e", 0.1013, 0.0038, 0.4578], ["C", "4e", 0.1535, 0.5164, 0.2626], ["C", "4e", 0.2222, 0.5238, 0.3698], ["C", "4e", 0.3035, 0.5314, 0.4905], ["C", "4e", 0.3387, 0.1327, 0.1044], ["C", "4e", 0.3698, 0.7039, 0.5233], ["H", "4e", 0.3075, 0.2076, 0.6228], ["H", "4e", 0.3724, 0.636, 0.9682], ["H", "4e", 0.4934, 0.733, 0.701], ["N", "4e", 0.4191, 0.0665, 0.1973], ["N", "4e", 0.4369, 0.6383, 0.6444], ["F", "4e", 0.0556, 0.0189, 0.165], ["F", "4e", 0.1989, 0.0106, 0.4134]], "relaxed_in": "r²SCAN+rVV10", "starting_structure": "a measured one from the Crystallography Open Database"}, "values": {"mean_charges_e": {"C": 0.28, "H": 0.26, "N": -0.84, "F": -0.68}, "charges_of_unlike_sites_e": {"C1": 0.62, "C2": 0.18, "C3": 0.62, "C4": -0.09, "C5": -0.19, "C6": 0.11, "C7": 0.54, "C8": 0.48, "H1": 0.12, "H2": 0.14, "H3": 0.53, "N1": -0.78, "N2": -0.89}, "mean_basin_volumes_Å3": {"C": 10.2, "H": 4.7, "N": 13.8, "F": 14.6}}, "ground_state": {"method": "r²SCAN+rVV10", "program": "our DFT code", "energy_above_hull_meV_per_atom": 458, "magnetic_order": "none"}, "notes_on_the_results": {"notes": ["The basins leave out 3% of the cell, where the density is under 0.001 electrons per bohr³.", "The remaining notes are on the crystal's structure and ground state.", "Its volume ends 6% smaller than in the measured structure from which it began. The calculation leaves out thermal and zero-point expansion."]}, "run_times": {"this_property": ["Our DFT code, r²SCAN+rVV10 single point with Bader charges (60 atoms, 64 k-points): 93 s on 16 vCPUs (Intel Xeon)."]}}